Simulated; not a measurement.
{"formula": "Sn(BF4)I", "space_group": "C2/m", "property": "refractive index and optical absorption", "method": {"name": "r²SCAN+rVV10 by independent particles, moved to HSE06's gap, without excitons, local fields, phonons or spin–orbit coupling", "program": "dft", "known_error": "In our tests on 54 crystals with direct gaps over 1.2 eV, it missed the refractive index measured below the gap by 3% on average, while Abbe numbers were about a quarter too high, and absorption near the edge was often only half the measured."}, "notes": ["Local fields would lower the index and the absorption most for light polarised perpendicular to its chains. If p, d or f levels of I form a band edge, spin–orbit coupling mixes them, which can brighten a weak or forbidden transition, though not one that parity forbids, and can shrink the spread between polarisations.", "The onsets rest on HSE06's gap, which is too narrow in such halides, and leave out excitons, which lower a real edge and so take back part of that error. In our tests on five, that gap lay from 1.5 eV under the measured edge of absorption to 0.3 above it.", "Coordinates of k are in the reciprocal axes of the conventional cell.", "The remaining notes are on the crystal's structure and ground state.", "The gap of a halide in r²SCAN+rVV10 is typically 25 to 35% too narrow, by our tests.", "With spin–orbit coupling a gap in r²SCAN+rVV10 is usually too narrow, so it needn't be nearer the real one than the gap without."], "caution": "Some of these results are doubtful; see the notes after them.", "values": {"refractive_index_at_long_wavelengths": 1.85, "electronic_permittivity": 3.44, "refractive_index_at_589_nm": 1.92, "refractive_index_at_589_nm_by_polarisation": {"along b": 1.69, "at 16° from a": 2.0, "at 40° from c": 2.05}, "birefringence_at_long_wavelengths": 0.299, "birefringence_at_589_nm": 0.357, "abbe_number": 18, "onset_of_direct_absorption_at_1_per_μm_eV": 4.33, "onset_above_band_gap_eV": 0.26, "onset_of_direct_absorption_at_10_per_μm_eV": 4.72, "direct_absorption_at_589_nm_per_μm": 0, "efficiency_of_an_ideal_solar_cell_0.5_μm_thick_by_direct_absorption_percent": 0.0}, "structure": {"cell": {"a": 11.253, "b": 7.019, "c": 7.728, "beta": 114.39}, "sites": [["Sn", "4i", 0.2059, 0, 0.1816], ["B", "4i", 0.3635, 0, 0.7588], ["I", "4i", 0.0368, 0, 0.766], ["F", "4i", 0.2716, 0, 0.5706], ["F", "4i", 0.488, 0, 0.7728], ["F", "8j", 0.1597, 0.338, 0.1467]], "relaxed_in": "r²SCAN+rVV10", "starting_structure": "a calculated one from the Alexandria database"}, "ground_state": {"method": "r²SCAN+rVV10", "program": "dft", "energy_above_hull_meV_per_atom": 31, "magnetic_order": "none"}, "notes_on_the_results": {"notes": ["Every transition is moved up by 0.56 eV, which makes the least direct gap 4.26 eV, as in HSE06. The band gap in HSE06 is 4.07 eV, and without phonons nothing is absorbed between the two.", "The transition across r²SCAN+rVV10's least direct gap, at a point near k = (0, 0.48, 0.5), is weak: its Kane energy 2|p|²/m is 0.11 eV, as a mean over polarisations. The first transition at that point whose mean Kane energy is 1 eV or more lies 0.75 eV higher.", "Some polarisation reaches 1 per μm at 4.27 eV, and at 4.66 eV all of them do, a spread of 0.38 eV. The first polarisation lies along b and the last along b, 0° apart.", "Up to 11 eV, the mean ε₂, smoothed by 0.1 eV, has peaks of 9.1 at 5.7 eV, 8.0 at 6.2 eV and 3.2 at 9.1 eV.", "Spin–orbit coupling, which is left out, narrows the least direct gap by 0.21 eV, and may move the onsets by as much."]}, "run_times": {"this_property": ["HSE06 single point with band energies (14 atoms, 3×3×3 k-mesh, bands at 9 k-points): 32 s on 16 vCPUs (Intel Xeon).", "r²SCAN+rVV10 single point with independent-particle optics (14 atoms, 60 k-points, 116 bands, k·p interpolation between the k-points): 86 s on 4 vCPUs (Intel Xeon).", "r²SCAN+rVV10 single point with independent-particle optics (14 atoms, 60 k-points, 1 k-point for the optics, 29 empty bands): 50 s on 4 vCPUs (Intel Xeon).", "Together these used 18 vCPU-minutes."]}}